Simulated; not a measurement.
{"formula": "C15H10ClNOS2", "space_group": "P-1", "property": "orbital make-up of the electronic states", "method": {"name": "r²SCAN+rVV10, with Löwdin's projections of the states", "program": "our DFT code", "known_error": "In our tests on 61 crystals, our DFT code and VASP agreed within 0.05 eV on a centre and 1 point on a share nine times in ten, but another choice of orbitals often changes a share by 10 to 60% of itself, and typically moves a centre by 0.1 eV, or by 0.3 for an early metal's d and 0.7 for a metal's p."}, "notes": ["Our DFT code projects the states on free atoms' orbitals, made orthogonal by Löwdin's method, and our own script averages over energy, so counts and shares are approximate.", "A shell's centre is the mean energy of the middle 80% of its filled states, over all its element's atoms, and its marks are the means around their 10% and 90% points. Its count includes its share of the bonds, so a formally empty shell has one too.", "What a shell has below the lowest energy that is counted, as in the 2s bands of N, O and F, is left out, so its count can be short.", "Energies are from the valence-band top, and states are counted down to −12 eV. A shell may have gaps between its marks, so its centre is a mean and needn't be a level. Weight in a distant band can pull a mark far out, and the centre too.", "The shares of the highest filled and the lowest empty state are means over any states that are degenerate with them. Those within 0.3 eV can differ, since a flatter band nearby can outweigh that state.", "The rest of the states lies in shells that aren't named, such as most elements' outer s, or in no orbital, as between the atoms.", "The remaining notes are on the crystal's structure and ground state.", "In a crystal of molecules, the gap in r²SCAN+rVV10 was typically 35 to 45% narrower than by G₀W₀ in our tests."], "structure": {"cell": {"a": 8.046, "b": 7.914, "c": 10.525, "alpha": 91.27, "beta": 97.2, "gamma": 94.36}, "sites": [["C", "2i", 0.0042, 0.2261, 0.4986], ["C", "2i", 0.0865, 0.6328, 0.7372], ["C", "2i", 0.076, 0.406, 0.3254], ["C", "2i", 0.1184, 0.332, 0.4432], ["C", "2i", 0.1565, 0.8103, 0.5662], ["C", "2i", 0.1533, 0.9511, 0.1538], ["C", "2i", 0.2018, 0.7409, 0.6844], ["C", "2i", 0.195, 0.5274, 0.2681], ["C", "2i", 0.2091, 0.8665, 0.053], ["C", "2i", 0.2618, 0.9964, 0.2662], ["C", "2i", 0.2779, 0.3571, 0.0609], ["C", "2i", 0.3769, 0.8278, 0.0648], ["C", "2i", 0.3935, 0.2732, 0.9867], ["C", "2i", 0.428, 0.9576, 0.2809], ["C", "2i", 0.4858, 0.8737, 0.1793], ["H", "2i", 0.0411, 0.1729, 0.591], ["H", "2i", 0.0235, 0.9815, 0.1468], ["H", "2i", 0.1216, 0.5757, 0.8285], ["H", "2i", 0.1256, 0.8264, 0.9672], ["H", "2i", 0.1298, 0.5869, 0.1859], ["H", "2i", 0.2457, 0.8928, 0.5227], ["H", "2i", 0.2145, 0.0641, 0.3429], ["H", "2i", 0.2521, 0.6255, 0.3381], ["H", "2i", 0.3266, 0.7678, 0.7359], ["H", "2i", 0.4896, 0.0074, 0.6315], ["O", "2i", 0.132, 0.3707, 0.0181], ["N", "2i", 0.4497, 0.7445, 0.9734], ["S", "2i", 0.3172, 0.1915, 0.8335], ["S", "2i", 0.374, 0.4326, 0.2134], ["Cl", "2i", 0.3216, 0.3699, 0.5225]], "relaxed_in": "r²SCAN+rVV10", "starting_structure": "a measured one from the Crystallography Open Database"}, "values": {"filled_shells": {"C 2p": {"electrons_per_atom": 2.7, "centre_eV": -4.6, "lower_mark_eV": -9.0, "upper_mark_eV": -0.7}, "H 1s": {"electrons_per_atom": 0.7, "centre_eV": -5.42, "lower_mark_eV": -9.4, "upper_mark_eV": -2.9}, "O 2p": {"electrons_per_atom": 4.5, "centre_eV": -3.41, "lower_mark_eV": -6.5, "upper_mark_eV": -0.6}, "N 2p": {"electrons_per_atom": 3.5, "centre_eV": -3.68, "lower_mark_eV": -8.4, "upper_mark_eV": -1.1}, "S 3p": {"electrons_per_atom": 3.8, "centre_eV": -2.78, "lower_mark_eV": -6.8, "upper_mark_eV": -0.3}, "Cl 3p": {"electrons_per_atom": 5.1, "centre_eV": -3.0, "lower_mark_eV": -6.2, "upper_mark_eV": -1.0}}, "shares_within_0.3_eV_of_the_valence_band_top_percent": {"C 2p": 60, "S 3p": 25, "Cl 3p": 9, "N 2p": 4, "O 2p": 1, "the rest": 1}, "shares_within_0.3_eV_of_the_conduction_band_bottom_percent": {"C 2p": 50, "S 3p": 16, "N 2p": 15, "O 2p": 14, "the rest": 4}, "shares_of_the_highest_filled_state_percent": {"C 2p": 53, "S 3p": 37, "N 2p": 5, "Cl 3p": 2, "O 2p": 1, "H 1s": 1, "the rest": 1}, "shares_of_the_lowest_empty_state_percent": {"C 2p": 49, "S 3p": 18, "O 2p": 15, "N 2p": 14, "H 1s": 1, "the rest": 4}}, "ground_state": {"method": "r²SCAN+rVV10", "program": "our DFT code", "energy_above_hull_meV_per_atom": 243, "magnetic_order": "none"}, "notes_on_the_results": {"notes": ["The remaining notes are on the crystal's structure and ground state.", "Its volume ends 7% smaller than in the measured structure from which it began. The calculation leaves out thermal and zero-point expansion."]}, "run_times": {"this_property": ["Our DFT code, r²SCAN+rVV10 single point with density of states (60 atoms, 48 k-points, 294-point k-mesh for the density of states): 3.8 min on 16 vCPUs (Intel Xeon)."]}}